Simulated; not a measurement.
{"title": "Selective deposition: RuO₄ [ruthenium tetroxide] on a layer of the inhibitor EtSH [ethanethiol] on bare Ru(0001)", "layer": {"each_molecule_binds_by": "EtSH → C₂H₅S* + ½ H₂", "molecules_in_the_full_cell": 10, "molecules_per_nm2": 6.3, "note": "The layer is taken as given here, whether or not it would form and last at a process's temperature."}, "notation": "A star marks what is bound to the surface, and an inhibitor's group is written as its formula in square brackets.", "series": [{"series": "Selective deposition: RuO₄ [ruthenium tetroxide] on a layer of EtSH [ethanethiol] on each surface", "what_changes": "the surface"}, {"series": "Selective deposition: each precursor on a layer of EtSH [ethanethiol] on bare Ru(0001)", "what_changes": "the precursor"}, {"series": "Selective deposition: RuO₄ [ruthenium tetroxide] on a layer of each inhibitor on bare Ru(0001)", "what_changes": "the inhibitor"}], "method": {"slab": "The slab was cut from the bulk crystal, with 4 atomic layers. The lowest 2 are held at the bulk's places. Its pattern was then repeated in a wider cell. Learned potentials proposed the layer's packing. For this record DFT relaxed all but the 50 held atoms of the slab's 180 (Ru₁₀₀C₂₀H₅₀S₁₀), in a periodic cell of 13.49 by 13.49 Å at 120° (1.57 nm²) that is 27.5 Å high. Those atoms and that height are the full layer's.", "dft": "Plane-wave PAW DFT, with a cutoff of 540 eV (around which the plane waves fade out), a 2×2 mesh of k-points shifted from Γ by 0.5 and 0.5 of a step, Gaussian smearing of 0.2 eV and a dipole correction. Each gas is one molecule in a box, at the same cutoff. Structures were converged on r²SCAN+rVV10's own forces, to 0.05 eV/Å, or at worst 0.1, unless a doubt says otherwise, by our optimiser, in which a learned potential only chooses the next point. Each energy is then a single point with a search for lower electronic states, magnetic ones included. The values in optB88-vdW and rev-vdW-DF2 are such single points on r²SCAN+rVV10's structures, and not those methods' own minima or saddles.", "search": "The structures were proposed by the potential PET-MAD (PET-MAD-S 1.6, learned from r²SCAN without spin), with D3(BJ) added. For binding, the whole precursor was dropped on the layer from up to 30 starts, and the lowest were briefly annealed with the layer. A reaction's own start counts as bound too, unless the potential's way in to it has a hump that would hinder it. A lower start behind such a hump is noted, or listed as a reaction if it binds by over 1.8 eV. Each search's energies count from the lowest, in DFT, of a few forms of the layer alone, among them any lower one that it had itself made. These reactions were searched, unless a note says otherwise: the sort that is fastest on the clean face and up to two others, at the roomiest places that the layer leaves, and the likeliest of a few sorts of attack on the inhibitor. For each, the precursor was lowered into the layer from up to 30 starts, held with its bonds half made, and annealed. The lowest structures were climbed to saddles, or scanned along those bonds. Where the top was low, the precursor was also drawn back out by stages, to look for a higher point on its way in. DFT then converged the best path's top and its products, but didn't follow the path between them. A saddle has a negative curvature in DFT along the reacting bonds, and may have soft unstable motions besides. Where none was reached, the top is a structure that springs held, without the springs' energy, which can lie above or below the true saddle. Where the way in has a top too, the values are for the one whose free energy at 500 K is estimated to be higher, and each rate takes whichever is higher by its own method and temperature. A second learned potential also annealed some of the best structures, and its structure is used where DFT found that clearly lower. A lower pose or path, or another reaction altogether, may exist.", "warnings": "The optimiser's points go through the program's interface for dynamics, which can warn of a trajectory's energy whenever the search jumps to an unrelated structure. A real change of electronic state at a given structure shows against its single point, and is then listed as a doubt.", "states": "All of these are r²SCAN+rVV10's, unless a key names another method. An atom's number is its place in the cell, and a bonded neighbour is any atom within about 1.3 times the sum of the covalent radii, which at a saddle can be a mere contact. Energies count from the surface before the step, with any arriving gas far away. Atoms' moments are Hirshfeld's. The dipole is the whole cell's, and is positive where its positive end is on top. The room above a site is the mean distance to the inhibitors' nearest heavy atom from points 1.5, 3 and 4.5 Å above it, each counted up to 6 Å. Positions are those of the precursor and the atoms that hold it, with the vacuum along +z.", "rates": "Rates are by transition-state theory, from each named method's energies on r²SCAN+rVV10's structures, with a value for each temperature. The spread is the range of the methods' logarithms. rev-vdW-DF2 and optB88-vdW are close kin, so their agreement shows little. Gases are ideal, with their translation, rigid rotation, symmetry number and spin. Vibrations from the clean face are r²SCAN+rVV10's harmonic ones for the same sort of state without the inhibitor, so they leave out any entropy that crowding takes. Estimated vibrations come from a rule of ours, which turns a gas's rigid motions into soft vibrations and is fitted to calculated ones, so their prefactors are only typical ones. On 919 calculated states, most of them outside that fit, it misses the free energy's thermal part by 12% on average (about 13-fold in a rate at 280 °C), and by far more with bulky ligands, so it's shifted to match a like calculated state where there is one. Every site is taken to cover 0.2 nm², to match the calculated one, to ignore its neighbours and to trap each molecule that strikes it while it's empty. Desorption follows from that by detailed balance. “At once” marks a constant over kT/h, about 10¹³ s⁻¹, where this theory fails and no spread is given. A reaction's rate is how fast an unreacted site is converted for good, if that were its only reaction. A product can fall back until its by-product leaves, or until a further step uses it up, which is assumed to take a second. Only the time that a site spends unreacted is counted, unless a reaction's note says otherwise, so a rate can exceed that step's. The rate includes the wait for a molecule, so it can't exceed the collisions, and methods that all reach that limit may still differ on the barrier. Tunnelling, other conformers and a weakly bound molecule's free gliding are left out, so the spread isn't the whole error. These are single steps on an ideal face, and not rates of growth."}, "known_errors": ["This method's transition states missed our check against measurements: r²SCAN+rVV10 put 18 of 19, mostly of small molecules on silicon and metals, lower against the gas than experiments do, and was off by 0.38 eV on average (76% of their mean size, or 3.7 decades in a rate at 250 °C), and rev-vdW-DF2 by 0.30 eV (59%). A second check judged r²SCAN+rVV10's mean errors by pass marks that we fixed beforehand. Its measurements are mostly of small molecules, and its desorptions mostly of weakly bound ones, near 200 K. The 55 free-energy barriers to desorption from metals were 22% off, mostly too high, which passes, but is no better than guessing one value for all (rev-vdW-DF2 was 30% off, mostly too low, and misses). Without Au and Ag r²SCAN+rVV10's error is 32%, which would miss. The 31 on bare oxides and graphite were 18% off, which passes (rev-vdW-DF2 was 29% off, and misses). The 20 prefactors of desorption were 1.5 decades off, mostly too high, which only just passes, but is no better than guessing one value for all. The 16 free-energy barriers to a first reaction on metals were 26% off, mostly too low, which misses (rev-vdW-DF2 was 26% off, mostly too low, and misses). The 14 free-energy barriers to a layer's decomposition on metals were 51% off, mostly too high, which misses, and is no better than guessing one value for all (rev-vdW-DF2 was 50% off, and misses). The worst was four times too high, in a perfect layer that left its fragments no free site, and 3 more layers gave no value. The 10 chances that a precursor reacts at a collision were 4.2 decades off, too high in 8, which misses, and is no better than guessing one value for all (rev-vdW-DF2 was 4.0 decades off, too high in 8, and misses). About half of those references are our estimates from the dose that saturates a face, whereas the calculation is for its best site. The 12 chances that H₂ or CH₄ reacts at a collision with a metal were 1.6 decades off, too high in 12, which passes (rev-vdW-DF2 was 1.0 decades off, too high in 10, and passes). The 43 full layers' densities were 27% off, which misses. On metals the outcome was right for 42 of 43 molecules that react on heating, and 18 of 27 that leave whole, which misses. Another 5 of its slowest cases hadn't ended. No rate was checked for a precursor of Mo, Ru or Hf, on a native oxide, or for any precursor on a layer.", "The layer is one packing in a small periodic cell, on an ideal slab, and a missing molecule repeats in every cell. A real layer has a range of gaps, and boundaries and dirt, and can spread aside to make room. A co-reactant can also change it, as by hydrolysing a silane's remaining ligands. So these numbers don't say whether a real film grows. No barrier in a layer has been checked against a measurement.", "Forty cases on layers were searched again, from another seed and with twice the effort. In r²SCAN+rVV10, 76 bound states moved by 0.06 eV on average (5% of the binding), and three were lower by 0.2 to 0.9 eV. 126 reactions' tops moved by 0.15 eV (13% of their mean distance from the gas's level): 12 were lower by 0.2 to 1.3 eV, and 14 higher by 0.2 to 1.0. So the fastest rate at 250 °C moved over a hundredfold on 17 of 75 faces. Both searches share their potentials and their rules for sites, and can miss the same path.", "Outside the rates, energies are electronic ones, extrapolated to no smearing, with no zero-point, thermal or entropy terms and no spin–orbit coupling. They hold for this slab and coverage, and the slab's size wasn't varied for this case.", "These are calculated steps on ideal slabs, and no forecast of whether or where a film grows, even where the methods agree. A rule that we built on such steps called 22 of 50 published cases of selective deposition rightly (44%), where always saying “no selectivity” gets 25."], "on_the_full_layer": {"the_layer_alone": {"room_above_the_roomiest_site_Å": 1.6, "work_function_eV": 2.91, "dipole_e_Å": 1.94}, "binding": {"doubts": ["Some of these results are doubtful; see the notes after them."], "value": {"quantity": "adsorption energy of the whole precursor, which is negative where it binds", "eV": {"r²SCAN+rVV10": -1.46, "optB88-vdW": -1.16, "rev-vdW-DF2": -1.04}, "agreement": "The slab's 3 methods with dispersion agree on the sign, and span 0.42 eV, or 29% of r²SCAN+rVV10's value."}, "held_by": "the charge that it has traded with the surface, with no bond or hydrogen bond, going by distances", "shortest_distances_Å": {"its O to an inhibitor's H": 2.24}, "height_of_its_Ru_above_the_undisturbed_layer's_highest_heavy_atom_Å": 2.2, "bader_charge_of_the_bound_molecule_e": -0.78, "notes_on_the_results": {"doubts": ["The whole precursor binds more strongly once it has entered between the inhibitors, which is listed as a reaction.", "The bound precursor is partly or wholly an ion, with no bond to the face or the layer. Such ions repel, so this binding holds only for about one to a cell, and doesn't show that they would fill the sites. No hybrid checked that transfer of charge, which semilocal functionals tend to overstate."]}}, "reactions": [{"sort": "scission of its Ru–O bond", "equation": "RuO₄ → RuO₃* + O*"}, {"sort": "the whole precursor's entry between the inhibitors, to bind there", "equation": "RuO₄ → RuO₄*, between the inhibitors"}], "not_searched": ["No further reaction was searched, since in the learned potential the precursor reacts freely with the face itself."], "note_on_the_rates": "They have each molecule wait as the bound ion, whose coverage isn't known. For the gas meeting an empty site, which is an upper limit, the fastest has a log10 rate of 4.1 per site per second at 150 °C in r²SCAN+rVV10.", "rates": {"celsius": [150, 250, 350], "gas_pressure_Pa": 10, "log10_collisions_with_a_site_per_second": [4.3, 4.3, 4.2], "the_whole_molecule": {"vibrations": "estimated", "entropy_of_adsorption_J_per_mol_K_at_250_C_and_1_bar": -141, "desorption": {"log10_prefactor_per_second_at_250_C": 15.4, "arrhenius_activation_energy_eV_at_250_C": {"r²SCAN+rVV10": 1.35, "rev-vdW-DF2": 0.93, "optB88-vdW": 1.04}, "log10_rate_constant_per_second": {"r²SCAN+rVV10": [-0.7, 2.4, 4.5], "rev-vdW-DF2": [4.4, 6.5, 7.9], "optB88-vdW": [2.9, 5.3, 6.9], "spread": [5.1, 4.1, 3.4]}}, "log10_share_of_sites_taken_if_it_did_not_react": {"r²SCAN+rVV10": [0.0, 0.0, -0.4], "rev-vdW-DF2": [-0.3, -2.2, -3.7], "optB88-vdW": [0.0, -1.1, -2.7], "spread": [0.3, 2.2, 3.3]}}, "reactions": [{"equation": "RuO₄ → RuO₃* + O*"}, {"equation": "RuO₄ → RuO₄*, between the inhibitors"}]}}, "on_the_layer_with_one_molecule_missing": {"the_layer_alone": {"room_above_the_roomiest_site_Å": 2.1, "work_function_eV": 2.87, "dipole_e_Å": 1.97}, "binding": {"doubts": ["Some of these results are doubtful; see the notes after them."], "value": {"quantity": "adsorption energy of the whole precursor, which is negative where it binds", "eV": {"r²SCAN+rVV10": -3.32, "optB88-vdW": -3.01, "rev-vdW-DF2": -2.76}, "agreement": "The slab's 3 methods with dispersion agree on the sign, and span 0.56 eV, or 17% of r²SCAN+rVV10's value."}, "held_by": "bonding of its O to the face's Ru", "shortest_distances_Å": {"its O to the face's Ru": 1.94}, "height_of_its_Ru_above_the_undisturbed_layer's_highest_heavy_atom_Å": -1.8, "bader_charge_of_the_bound_molecule_e": -1.57, "notes": ["In optB88-vdW the atoms' moments differ much from r²SCAN+rVV10's in the bound precursor.", "In rev-vdW-DF2 the atoms' moments differ much from r²SCAN+rVV10's in the bound precursor."], "notes_on_the_results": {"doubts": ["The search moved inhibitors by up to 1.8 Å across the face, and the energies include that. No barrier to those moves was calculated, so the layer may block more than this shows."]}}, "reactions": [{"sort": "scission of its Ru–O bond", "equation": "RuO₄ → RuO₃* + O*", "outcome": "DFT converged a saddle.", "doubts": ["Some of these results are doubtful; see the notes after them."], "values": [{"quantity": "energy of the saddle, from the layer and the gas apart", "eV": {"r²SCAN+rVV10": -2.95, "optB88-vdW": -2.65, "rev-vdW-DF2": -2.43}, "agreement": "The slab's 3 methods with dispersion agree on the sign, and span 0.52 eV, or 18% of r²SCAN+rVV10's value."}, {"quantity": "barrier, from the bound precursor to the saddle", "eV": {"r²SCAN+rVV10": 0.37, "optB88-vdW": 0.36, "rev-vdW-DF2": 0.33}, "agreement": "The slab's 3 methods with dispersion span 0.04 eV, or 11% of r²SCAN+rVV10's value."}, {"quantity": "that top less the same reaction's on the clean face, each from its own reactants apart, in its own cell and at its own best site, which needn't be the same one", "eV": {"r²SCAN+rVV10": 2.32, "optB88-vdW": 1.91, "rev-vdW-DF2": 2.11}, "agreement": "The slab's 3 methods with dispersion agree on the sign, and span 0.41 eV, or 18% of r²SCAN+rVV10's value."}, {"quantity": "reaction energy with all the products on the surface, from the layer and the gas apart", "eV": {"r²SCAN+rVV10": -4.11, "optB88-vdW": -3.58, "rev-vdW-DF2": -3.46}, "agreement": "The slab's 3 methods with dispersion agree on the sign, and span 0.65 eV, or 16% of r²SCAN+rVV10's value."}], "states": [{"state": "the reaction's top", "energy_eV": -2.95, "lengths_Å": {"Ru173–O174": 1.86, "Ru173–Ru87": 3.02, "O174–Ru82": 2.7}, "height_of_its_Ru_above_the_undisturbed_layer's_highest_heavy_atom_Å": -2.0, "bonded_neighbours_Å": {"Ru82": "S159 2.32, 9 Ru at 2.60 to 2.74", "Ru87": "O174 1.96, 10 Ru at 2.58 to 3.02", "Ru173": "O176 1.72, O177 1.83, O175 1.83, O174 1.86, Ru87 3.02, Ru86 3.03, Ru91 3.08", "O174": "Ru173 1.86, Ru87 1.96"}, "bader_charges_e": {"Ru82": 0.16, "Ru87": 0.26, "Ru173": 1.81, "O174": -0.89}, "work_function_eV": 3.34, "dipole_e_Å": 1.54}, {"state": "the products on the surface", "energy_eV": -4.11, "lengths_Å": {"Ru173–O174": 2.85, "Ru173–Ru87": 2.59, "O174–Ru82": 1.96}, "height_of_its_Ru_above_the_undisturbed_layer's_highest_heavy_atom_Å": -2.4, "bonded_neighbours_Å": {"Ru82": "O174 1.96, S159 2.37, 9 Ru at 2.58 to 2.85", "Ru87": "O174 2.00, 10 Ru at 2.58 to 2.85", "Ru173": "O176 1.71, O177 1.82, O175 1.82, Ru87 2.59, Ru91 2.65, Ru86 2.87", "O174": "Ru82 1.96, Ru83 1.99, Ru87 2.00"}, "bader_charges_e": {"Ru82": 0.37, "Ru87": 0.26, "Ru173": 1.41, "O174": -0.91}, "work_function_eV": 3.15, "dipole_e_Å": 1.71}], "positions_Å": {"the reaction's top": "Ru82 8.09 3.08 12.36; Ru86 9.48 5.45 12.33; Ru87 6.75 5.42 12.31; Ru91 8.12 7.79 12.37; Ru173 8.08 6.11 14.94; O174 7.01 4.80 14.15; O175 8.27 7.82 14.33; O176 7.77 5.92 16.62; O177 9.64 5.41 14.29"}, "notes_on_the_results": {"doubts": ["Its saddle wasn't followed down to the reactants and the products.", "The search moved inhibitors by up to 1.6 Å across the face, and the energies include that. No barrier to those moves was calculated, so the layer may block more than this shows."]}}], "not_searched": ["No further reaction was searched, since in the learned potential the precursor reacts freely with the face itself."], "note_on_the_rates": "The bound precursor hardly leaves at these temperatures, so its metal is taken up however slowly it then reacts.", "rates": {"celsius": [150, 250, 350], "gas_pressure_Pa": 10, "log10_collisions_with_a_site_per_second": [4.3, 4.3, 4.2], "the_whole_molecule": {"vibrations": "estimated", "entropy_of_adsorption_J_per_mol_K_at_250_C_and_1_bar": -185, "desorption": {"log10_prefactor_per_second_at_250_C": 17.7, "arrhenius_activation_energy_eV_at_250_C": {"r²SCAN+rVV10": 3.3, "rev-vdW-DF2": 2.74, "optB88-vdW": 2.99}, "log10_rate_constant_per_second": {"r²SCAN+rVV10": [-21.6, -14.1, -9.0], "rev-vdW-DF2": [-14.9, -8.7, -4.4], "optB88-vdW": [-17.9, -11.1, -6.5], "spread": [6.7, 5.4, 4.6]}}, "log10_share_of_sites_taken_if_it_did_not_react": {"r²SCAN+rVV10": [0.0, 0.0, 0.0], "rev-vdW-DF2": [0.0, 0.0, 0.0], "optB88-vdW": [0.0, 0.0, 0.0], "spread": [0.0, 0.0, 0.0]}}, "reactions": [{"equation": "RuO₄ → RuO₃* + O*", "vibrations": "from the clean face and estimated", "over_its_transition_state_from_the_bound_molecule": {"log10_prefactor_per_second_at_250_C": 13.2, "arrhenius_activation_energy_eV_at_250_C": {"r²SCAN+rVV10": 0.42, "rev-vdW-DF2": 0.37, "optB88-vdW": 0.41}, "log10_rate_constant_per_second": {"r²SCAN+rVV10": [8.2, 9.2, 9.8], "rev-vdW-DF2": [8.7, 9.6, 10.2], "optB88-vdW": [8.3, 9.3, 9.9], "spread": [0.5, 0.4, 0.4]}}, "log10_reverse_rate_constant_per_second": {"r²SCAN+rVV10": [-1.4, 1.3, 3.1], "rev-vdW-DF2": [0.2, 2.6, 4.2], "optB88-vdW": [1.4, 3.6, 5.0], "spread": [2.8, 2.3, 1.9]}, "log10_chance_that_a_colliding_molecule_reacts_before_it_leaves": {"r²SCAN+rVV10": [0.0, 0.0, 0.0], "rev-vdW-DF2": [0.0, 0.0, 0.0], "optB88-vdW": [0.0, 0.0, 0.0], "spread": [0.0, 0.0, 0.0]}, "log10_rate_per_site_per_second": {"r²SCAN+rVV10": [4.3, 4.3, 4.2], "rev-vdW-DF2": [4.3, 4.3, 4.2], "optB88-vdW": [4.3, 4.2, 4.1], "spread": [0.0, 0.1, 0.1]}}]}}, "run_times": ["annealing of the layer with the learned potential PET-MAD and D3(BJ), 2 runs (172 to 180 atoms): 693 to 887 s each on 16 vCPUs (AMD EPYC).", "search for the precursor's poses on the layer with the learned potential PET-MAD and D3(BJ), 2 runs (177 to 185 atoms): 683 to 826 s each on 16 vCPUs (Intel Xeon).", "search for the precursor's reaction in the layer with the learned potential PET-MAD and D3(BJ), 2 runs (177 to 185 atoms): 3,286 to 4,010 s each on 16 vCPUs (AMD EPYC, Intel Xeon).", "r²SCAN+rVV10 relaxation of a molecule in the DFT code, with the learned potential PET-MAD choosing the steps (5 atoms): 27 s on 8 vCPUs (AMD EPYC).", "r²SCAN+rVV10 single point of a molecule in the DFT code, with a search for lower electronic states (5 atoms): 35 s on 8 vCPUs (AMD EPYC).", "r²SCAN+rVV10 relaxation, with the learned potential PET-MAD choosing the steps, 13 runs (172 to 185 atoms): 72 to 1,395 s each on 16 vCPUs (AMD EPYC, Intel Xeon).", "anneals by molecular dynamics, and relaxations with a learned potential, and not DFT, 4 runs (177 to 185 atoms): 83 to 180 s each on one shared H100.", "r²SCAN+rVV10 single point, with a search for lower electronic states, 10 runs (172 to 185 atoms): 1,572 to 4,856 s each on 16 vCPUs (AMD EPYC, Intel Xeon).", "r²SCAN+rVV10 relaxation, with the learned potential PET-MAD choosing the steps (185 atoms): 1,046 s on 32 vCPUs (Intel Xeon).", "r²SCAN+rVV10 single point, with a search for lower electronic states, 2 runs (185 atoms): 1,218 to 2,109 s each on 32 vCPUs (Intel Xeon).", "r²SCAN+rVV10 held relaxation, with the learned potential PET-MAD choosing the steps (185 atoms): 905 s on 16 vCPUs (Intel Xeon).", "r²SCAN+rVV10 held relaxation, with the learned potential PET-MAD choosing the steps (185 atoms): 770 s on 32 vCPUs (AMD EPYC).", "r²SCAN+rVV10 search for a saddle in the DFT code, with the learned potential PET-MAD choosing the steps, 4 runs (177 to 185 atoms): 533 to 3,420 s each on 16 vCPUs (AMD EPYC, Intel Xeon).", "rev-vdW-DF2 single point, with a search for lower electronic states, 6 runs (172 to 185 atoms): 874 to 3,711 s each on 16 vCPUs (AMD EPYC, Intel Xeon).", "optB88-vdW single point, with a search for lower electronic states, 6 runs (172 to 185 atoms): 700 to 1,400 s each on 16 vCPUs (AMD EPYC).", "rev-vdW-DF2 single point of a molecule in the DFT code, with a search for lower electronic states (5 atoms): 14 s on 8 vCPUs (AMD EPYC).", "optB88-vdW single point of a molecule in the DFT code, with a search for lower electronic states (5 atoms): 13 s on 8 vCPUs (AMD EPYC).", "rev-vdW-DF2 single point, with a search for lower electronic states, 4 runs (177 to 185 atoms): 400 to 1,325 s each on 32 vCPUs (AMD EPYC, Intel Xeon).", "optB88-vdW single point, with a search for lower electronic states, 4 runs (177 to 185 atoms): 372 to 575 s each on 32 vCPUs (AMD EPYC)."]}